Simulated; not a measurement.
{"formula": "Cs3InSe3", "space_group": "C2/m", "property": "effective masses", "method": {"name": "r²SCAN+rVV10 without spin–orbit coupling or phonons, as the bare bands' conductivity masses, averaged over each edge's carriers at 300 K", "program": "The DFT code and BoltzTraP2 26.3.1", "known_error": "We have no test on bands as narrow as its holes', whose masses depend strongly on the functional, and whose real carriers often hop as small polarons, while in our tests the electrons' masses of 12 semiconductors were 8% off HSE06's."}, "notes": ["A carrier's mass is the harmonic mean over directions.", "The distance to the next band is the least at one k-point, among the states within 0.1 eV of the edge.", "Spin–orbit coupling on its heavy atoms can change the masses markedly.", "Coordinates of k are in the reciprocal axes of the conventional cell.", "The remaining notes are on the crystal's structure and ground state.", "The gap in r²SCAN+rVV10 is typically 20 to 30% too narrow, by our tests."], "caution": "Some of these results are doubtful; see the notes after them.", "structure": {"cell": {"a": 9.621, "b": 14.091, "c": 8.624, "beta": 103.2}, "sites": [["Cs", "4g", 0, 0.1714, 0], ["Cs", "4h", 0, 0.2542, 0.5], ["Cs", "4i", 0.3883, 0, 0.1482], ["In", "4i", 0.1686, 0, 0.6541], ["Se", "4i", 0.107, 0, 0.338], ["Se", "8j", 0.2057, 0.3508, 0.2173]], "relaxed_in": "r²SCAN+rVV10", "starting_structure": "a calculated one, made by putting other elements into a structure from the Materials Project or the Crystallography Open Database and relaxing it with the learned potential PET-OMat"}, "values": {"electron_mass_mₑ": 0.32, "electron_masses_by_direction_mₑ": {"at 16° from [101]": 0.27, "along b": 0.3, "at 9° from [10−1]": 0.44}, "electron_density_of_states_mass_mₑ": 0.32, "effective_density_of_conduction_states_at_300_K_per_cm3": 4.5e+18, "conduction_bottom_at": "Γ", "distance_to_the_next_conduction_band_eV": 0.74, "hole_mass_mₑ": 5.8, "hole_masses_by_direction_mₑ": {"along [101]": 3.5, "at 8° from [10−1]": 7.4, "along b": 10}, "hole_density_of_states_mass_mₑ": 7.6, "effective_density_of_valence_states_at_300_K_per_cm3": 5.2e+20, "valence_top_at": "Γ", "distance_to_the_next_valence_band_eV": 0.0}, "ground_state": {"method": "r²SCAN+rVV10", "program": "dft", "energy_above_hull_meV_per_atom": 0, "magnetic_order": "none"}, "notes_on_the_results": {"notes": ["With spin–orbit coupling the valence top is at the zone-boundary point k = (0, 1, 0), so the holes' masses may differ from these."]}, "run_times": {"this_property": ["r²SCAN+rVV10 single point with band energies, 6 runs (14 atoms, 16 k-points): from 7 s (bands at 32 k-points) to 93 s (bands at 320 k-points) on 16 vCPUs, summing to 4.7 min.", "r²SCAN+rVV10 single point with band energies (14 atoms, 16 k-points, bands at 1 k-point): 18 s on 4 vCPUs (Intel Xeon).", "BoltzTraP2, band interpolation and Boltzmann transport (14 atoms, 10 bands, 604 irreducible k-points): 13 s on 4 vCPUs (AMD EPYC).", "Together these used 78 vCPU-minutes."]}}